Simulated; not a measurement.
{"formula": "LaYScTe3", "space_group": "P2_1/m", "property": "plasma frequency and Fermi velocity", "method": {"name": "r²SCAN+rVV10", "program": "The DFT code and BoltzTraP2 26.3.1", "known_error": "In our tests on 28 metals, its plasma frequencies missed the measured ones by 13% in the median and were mostly too high, most of all in the magnets Fe and FeSn, at 1.7 and 2.6 times the measured."}, "notes": ["BoltzTraP2 interpolated the bands from 426 irreducible k-points. The sums over the Fermi surface are at 300 K, without spin–orbit coupling. The plasma frequency is Drude's, unscreened. All electrons are taken to have one mean free path λ, which isn't calculated. Correlations that make electrons heavier are left out.", "These are the figures of the magnetic order that is given, and can change much with that order.", "The remaining notes are on the crystal's structure and ground state.", "r²SCAN+rVV10 can give a metal moments that are too large, or that the real one lacks, and can choose the wrong order."], "values": {"plasma_frequency_eV": 1.83, "rms_fermi_velocity_1e5_m_per_s": 2.98, "resistivity_times_mean_free_path_1e-16_ohm_m2": 48.2, "lowest_plasma_frequency_eV": 1.32, "highest_plasma_frequency_eV": 2.2, "resistivity_times_mean_free_path_along_best_axis_1e-16_ohm_m2": 32.5, "resistivity_times_mean_free_path_along_worst_axis_1e-16_ohm_m2": 80.5, "spin_polarisation_of_current_percent": 14}, "structure": {"cell": {"a": 8.792, "b": 4.355, "c": 9.965, "beta": 106.26}, "sites": [["La", "2e", 0.1893, 0.25, 0.2377], ["Y", "2e", 0.6774, 0.25, 0.1656], ["Sc", "2e", 0.0912, 0.25, 0.5919], ["Te", "2e", 0.0927, 0.25, 0.8822], ["Te", "2e", 0.57, 0.25, 0.8389], ["Te", "2e", 0.7351, 0.25, 0.4982]], "relaxed_in": "r²SCAN+rVV10", "starting_structure": "a calculated one from the Alexandria database"}, "ground_state": {"method": "r²SCAN+rVV10", "program": "dft", "energy_above_hull_meV_per_atom": 97, "magnetic_order": "ferromagnetic"}, "notes_on_the_results": {"notes": ["The plasma frequency is 2.20 eV along b, 1.86 at 5° from the normal to the bc plane and 1.32 at 5° from c, with a root mean square of 1.83.", "The resistivity times λ is 32.5 × 10⁻¹⁶ Ω m² along b, 52.7 at 9° from the normal to the bc plane and 80.5 at 9° from c, with a harmonic mean of 48.2.", "The mean plasma frequency is 1.38 eV for the majority spin and 1.20 eV for the minority spin, which add in squares. In these sums the two spins have 0.33 and 0.11 states per eV and atom, with root-mean-square velocities of 2.59 and 3.93 × 10⁵ m/s. With one relaxation time, the current's spin polarisation is 14%, in favour of the majority spin."]}, "run_times": {"this_property": ["r²SCAN+rVV10 single point with band energies, 5 runs (12 atoms, 280 k-points, spin-polarised): from 61 s (bands at 171 k-points) to 2.7 min (bands at 320 k-points) on 16 vCPUs (Intel Xeon), summing to 9.2 min.", "BoltzTraP2, band interpolation and Boltzmann transport, 3 runs (12 atoms, 11 bands): from 5 s (59 irreducible k-points) to 5 s (426 irreducible k-points) on 4 vCPUs (AMD EPYC), summing to 15 s.", "Together these used 2.5 vCPU-hours."]}}